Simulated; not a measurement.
{"material": "amorphous SiO₂/largely crystalline HfO₂ with an oxide layer of Gd", "family": "dipole layers between amorphous silica and largely crystalline hafnia", "design": {"dopant": "Gd", "codopant": null, "share": 50}, "added_cations_1e14_per_cm2": {"Gd": 7.26}, "method": "Learned potentials made this structure. NEP89 quenched the two films, and PET-MAD relaxed them, and then, with every mass set to 25 u, melted the middle of the stack at 5000 K, held it at 3200 K for 4.5 ps, cooled it to 1400 K in 9 ps and then to 100 K, and relaxed it. r²SCAN in VASP at 420 eV (PAW, Γ point, dipole correction) then relaxed it for up to 12 steps, towards 0.12 eV/Å. Atoms tagged 0 stayed where the potentials put them, and those tagged 2 moved as one body. A threshold shift is the vacuum step of a blank, which is the same stack with a layer of HfO₂, less this stack's. The learned potential is poor for open 4f shells, so it melted Y in place of Gd, and only the DFT relaxation tells the two apart. There Gd is trivalent, with its 4f electrons held in the core, so their levels are left out of the gap. Our DFT code has no PAW file of Eu, Gd or Yb with 4f in the core, so VASP calculated these cells. The undoped ones are our DFT code's.", "check_against_measurements": "This method missed its check: for six elements, differences between mean shifts were 0.32 V off, where 0.25 was allowed and predicting no change gives 0.44. That supports a large change's direction, and not its size. The other quantities are unchecked. Measured with Gd alone, in other stacks: about −0.35 V from a cap of unknown dose, though +0.11 V without the gate's silicon overlayer (Caraveo-Frescas et al., Applied Physics Letters, 2012).", "limits": "There is no silicon channel, gate metal or fixed charge, and the layer was put at the interface by hand. The potentials have no explicit long-range electrostatics. PET-MAD's energies favour large dipoles more than r²SCAN's do, so it probably exaggerates differences between layers. The slab's free faces can set its gap. The melt's height is fixed by an assumed volume for each oxide, which the added thickness mostly repeats.", "note": "This is one small glass. Its step scatters from glass to glass by 0.6 to 1.2 V, depending on the layer, so only the mean of many is a prediction. A state's shares are of its weight inside VASP's PAW spheres, and another division would give other shares.", "zero_of_the_shifts": "The blank only adds HfO₂ to HfO₂, which should shift nothing, yet its vacuum step lies 0.26 ± 0.05 V from that of the stack with no layer, for an unknown cause. So the zero of these shifts is unsure by about that much, and those from the blank were mostly more negative than the measured ones.", "threshold_shift_of_all_cells_V": {"mean": -0.396, "standard_error": 0.07, "cells": 127, "mean_from_the_stack_with_no_layer": -0.132}, "r2SCAN": {"vacuum_step_hafnia_less_silica_eV": -1.086, "slab_gap_eV": 3.917, "highest_filled_state_shares": {"O": 0.86, "Si": 0.0, "Hf": 0.03, "Gd": 0.11}, "lowest_empty_state_shares": {"O": 0.14, "Si": 0.0, "Hf": 0.86, "Gd": 0.0}, "threshold_shift_V": -0.559, "largest_force_left_eV_per_angstrom": 0.153, "dopants": {"Gd": {"effective_coordination_number": 4.85, "oxygen_bond_angstrom": 2.276, "share_of_its_oxygens_on_Si": 0.48, "share_of_its_oxygens_on_Hf": 0.44}}, "Si_O_Si_bridges": 42, "oxygens_on_one_Si": 12, "O_O_bonds": 0}, "structure_from_the_learned_potentials": {"cell_angstrom": [10.5, 10.5, 29.0], "elements": "O O O O O O Si Si Si O O O Si O Si Si Si Si O O O O O Si O O O Si O O Si O O O Si O O O Si O O Si O O O O O Si Si O Si O O O O O Si O O Si O Si O Si Si Si O O Si O O O O Hf Hf O Hf Hf O O Hf O O O Hf O O O O O O O Hf O Hf O O O O O Hf Hf O O O Hf Hf Hf O Hf O Hf O O O Hf O Hf O O O O O Hf O O O O O Hf O O Hf O Hf O O O Hf O O Hf Hf O Gd O O O O O O Gd Gd O O Gd Gd Gd O O Gd O Gd O", "tags": "11001100000011010001100001110101101101101100000100001011100001010101011112222112122221212122212121222122211211112112121221211112221211111111221211111111111111111111", "positions_angstrom": [[8.657, 2.812, 15.768], [3.175, 5.652, 10.673], [2.245, 6.961, 5.803], [9.739, 0.756, 5.016], [1.13, 1.286, 11.083], [5.636, 3.3, 14.961], [4.377, 3.445, 6.584], [8.325, 4.834, 6.365], [2.793, 5.748, 6.731], [3.972, 4.904, 5.952], [1.731, 2.239, 8.654], [9.006, 8.667, 5.344], [5.749, 4.368, 13.739], [4.466, 9.369, 12.593], [6.05, 4.673, 8.592], [8.582, 0.693, 10.38], [5.438, 9.182, 6.421], [8.047, 7.608, 6.141], [8.058, 1.578, 6.787], [7.807, 7.365, 15.997], [4.326, 7.907, 10.415], [2.16, 9.079, 7.554], [0.265, 2.458, 6.593], [9.608, 6.411, 8.376], [4.755, 3.789, 8.145], [6.89, 3.883, 9.726], [1.122, 9.381, 12.412], [1.347, 10.173, 10.99], [3.973, 8.956, 5.745], [8.65, 4.159, 11.633], [6.451, 1.424, 6.665], [6.237, 3.707, 12.353], [6.687, 5.661, 14.191], [10.213, 9.863, 7.223], [9.911, 4.947, 11.024], [0.46, 3.823, 10.432], [1.187, 9.284, 5.146], [5.537, 6.025, 9.285], [6.485, 6.545, 15.6], [9.506, 5.06, 7.477], [9.346, 6.031, 9.912], [1.519, 8.608, 13.878], [5.422, 9.258, 8.064], [1.712, 4.614, 7.203], [3.032, 2.526, 6.471], [6.487, 8.022, 6.014], [5.645, 2.652, 5.953], [3.986, 6.498, 9.587], [9.346, 2.083, 5.927], [3.34, 6.514, 8.044], [2.411, 8.58, 6.018], [6.914, 4.845, 7.212], [9.204, 10.202, 11.467], [8.411, 7.38, 7.75], [0.569, 9.434, 9.728], [7.586, 1.774, 11.11], [0.62, 2.266, 9.894], [0.404, 7.352, 8.147], [8.251, 6.157, 5.428], [1.647, 2.975, 7.225], [6.047, 0.08, 5.861], [4.257, 9.439, 11.016], [5.942, 1.275, 8.198], [7.316, 3.355, 11.188], [10.173, 9.781, 5.602], [6.142, 10.389, 9.003], [8.738, 3.546, 5.443], [5.41, 10.381, 10.412], [0.667, 8.96, 8.167], [0.067, 5.936, 12.094], [9.656, 1.641, 9.536], [4.293, 5.08, 13.594], [5.449, 7.767, 15.239], [2.057, 4.382, 22.451], [9.054, 4.375, 22.457], [0.306, 0.24, 22.16], [0.311, 6.965, 23.553], [7.093, 8.195, 19.826], [7.54, 1.4, 18.161], [7.309, 5.491, 22.173], [6.914, 2.561, 16.463], [7.309, 0.242, 22.166], [5.56, 5.821, 23.984], [0.29, 2.962, 21.969], [3.807, 1.712, 23.552], [7.626, 6.432, 19.032], [2.056, 0.572, 23.97], [2.352, 1.644, 19.421], [5.554, 3.01, 23.937], [2.007, 9.44, 20.37], [2.066, 8.265, 23.916], [3.825, 8.214, 21.964], [0.302, 1.713, 23.552], [6.14, 0.659, 16.199], [3.816, 6.967, 23.552], [1.978, 5.149, 16.76], [9.061, 8.262, 23.93], [0.019, 6.289, 19.336], [2.062, 5.825, 23.976], [2.049, 3.012, 23.919], [5.561, 9.627, 22.448], [0.51, 8.154, 19.827], [9.057, 0.567, 23.977], [3.81, 0.242, 22.158], [5.566, 8.263, 23.927], [7.475, 2.586, 19.922], [5.591, 0.419, 18.252], [5.56, 4.376, 22.46], [5.705, 4.141, 20.327], [3.947, 2.829, 19.701], [3.84, 4.612, 18.571], [5.749, 5.36, 18.695], [5.552, 0.567, 23.975], [1.688, 4.109, 14.302], [3.86, 9.816, 18.163], [7.305, 1.713, 23.559], [2.027, 4.035, 20.329], [9.056, 9.626, 22.45], [0.259, 8.946, 18.03], [9.064, 5.82, 23.981], [3.815, 2.963, 21.971], [9.143, 1.404, 20.096], [3.813, 5.489, 22.168], [0.483, 2.376, 19.776], [7.378, 8.422, 13.252], [7.078, 9.372, 18.246], [5.615, 1.569, 19.998], [9.048, 3.01, 23.935], [7.303, 2.96, 21.974], [2.059, 9.631, 22.444], [9.057, 9.078, 20.085], [0.307, 5.488, 22.167], [3.76, 8.565, 19.769], [0.261, 3.794, 18.356], [9.076, 10.433, 18.28], [7.312, 3.901, 18.199], [0.008, 7.927, 14.109], [5.236, 7.131, 19.461], [1.858, 5.287, 18.692], [5.544, 9.489, 20.337], [0.305, 8.212, 21.967], [7.313, 6.967, 23.559], [9.08, 5.104, 18.513], [7.315, 8.211, 21.969], [9.979, 7.784, 16.213], [4.774, 2.29, 17.757], [5.805, 5.554, 16.678], [2.603, 7.433, 13.514], [0.151, 1.124, 18.079], [8.946, 4.06, 20.325], [1.751, 9.439, 15.246], [1.958, 0.301, 17.108], [9.247, 8.231, 12.302], [9.698, 5.594, 16.696], [2.874, 10.065, 10.543], [4.996, 7.45, 13.164], [3.393, 3.822, 15.756], [2.174, 5.402, 12.653], [2.049, 2.227, 16.244], [7.734, 10.275, 9.31], [7.1, 9.402, 15.242], [8.957, 9.807, 16.345], [0.262, 3.678, 15.935], [2.378, 7.175, 19.238]]}, "structure_after_r2SCAN": {"cell_angstrom": [10.5, 10.5, 29.0], "elements": "O O O O O O Si Si Si O O O Si O Si Si Si Si O O O O O Si O O O Si O O Si O O O Si O O O Si O O Si O O O O O Si Si O Si O O O O O Si O O Si O Si O Si Si Si O O Si O O O O Hf Hf O Hf Hf O O Hf O O O Hf O O O O O O O Hf O Hf O O O O O Hf Hf O O O Hf Hf Hf O Hf O Hf O O O Hf O Hf O O O O O Hf O O O O O Hf O O Hf O Hf O O O Hf O O Hf Hf O Gd O O O O O O Gd Gd O O Gd Gd Gd O O Gd O Gd O", "tags": "11001100000011010001100001110101101101101100000100001011100001010101011112222112122221212122212121222122211211112112121221211112221211111111221211111111111111111111", "positions_angstrom": [[8.576, 2.177, 15.266], [3.378, 5.641, 10.677], [2.245, 6.961, 5.803], [9.739, 0.756, 5.016], [1.11, 1.264, 11.075], [5.606, 2.926, 14.716], [4.377, 3.445, 6.584], [8.325, 4.834, 6.365], [2.793, 5.748, 6.731], [3.972, 4.904, 5.952], [1.731, 2.239, 8.654], [9.006, 8.667, 5.344], [5.653, 4.04, 13.539], [4.508, 9.214, 12.567], [6.05, 4.673, 8.592], [8.621, 0.569, 10.29], [5.438, 9.182, 6.421], [8.047, 7.608, 6.141], [8.058, 1.578, 6.787], [7.799, 6.99, 15.622], [4.32, 7.953, 10.317], [2.16, 9.079, 7.554], [0.265, 2.458, 6.593], [9.608, 6.411, 8.376], [4.755, 3.789, 8.145], [6.925, 3.812, 9.628], [1.222, 9.318, 12.329], [1.416, 10.164, 10.972], [3.973, 8.956, 5.745], [8.563, 4.049, 11.573], [6.451, 1.424, 6.665], [6.072, 3.426, 12.112], [6.646, 5.298, 13.884], [10.213, 9.863, 7.223], [9.82, 4.842, 10.98], [0.394, 3.764, 10.361], [1.187, 9.284, 5.146], [5.603, 6.057, 9.254], [6.444, 6.211, 15.262], [9.506, 5.06, 7.477], [9.309, 6.033, 9.915], [1.502, 8.362, 13.669], [5.422, 9.258, 8.064], [1.712, 4.614, 7.203], [3.032, 2.526, 6.471], [6.487, 8.022, 6.014], [5.645, 2.652, 5.953], [4.051, 6.528, 9.536], [9.346, 2.083, 5.927], [3.34, 6.514, 8.044], [2.411, 8.58, 6.018], [6.914, 4.845, 7.212], [9.221, 10.063, 11.363], [8.411, 7.38, 7.75], [0.636, 9.418, 9.717], [7.619, 1.643, 10.998], [0.604, 2.202, 9.858], [0.404, 7.352, 8.147], [8.251, 6.157, 5.428], [1.647, 2.975, 7.225], [6.047, 0.08, 5.861], [4.304, 9.454, 11.012], [5.942, 1.275, 8.198], [7.272, 3.199, 11.069], [10.173, 9.781, 5.602], [6.16, 10.378, 8.988], [8.738, 3.546, 5.443], [5.488, 10.37, 10.427], [0.667, 8.96, 8.167], [0.019, 5.776, 12.05], [9.682, 1.535, 9.447], [4.193, 4.735, 13.471], [5.452, 7.443, 14.848], [2.05, 3.804, 22.009], [9.047, 3.797, 22.016], [0.298, -0.338, 21.718], [0.303, 6.387, 23.111], [7.084, 7.655, 19.404], [7.503, 0.899, 17.761], [7.301, 4.913, 21.731], [6.9, 2.029, 16.061], [7.301, -0.336, 21.725], [5.552, 5.243, 23.542], [0.282, 2.384, 21.527], [3.799, 1.134, 23.11], [7.582, 5.876, 18.65], [2.048, -0.006, 23.528], [2.254, 1.127, 19.072], [5.546, 2.432, 23.495], [2.007, 8.901, 19.946], [2.058, 7.687, 23.474], [3.817, 7.636, 21.522], [0.294, 1.135, 23.11], [6.097, 0.177, 15.819], [3.808, 6.389, 23.11], [1.851, 4.849, 16.347], [9.054, 7.684, 23.488], [-0.044, 5.849, 18.744], [2.054, 5.247, 23.534], [2.041, 2.434, 23.477], [5.553, 9.049, 22.006], [0.5, 7.641, 19.414], [9.05, -0.011, 23.535], [3.802, -0.336, 21.716], [5.558, 7.685, 23.485], [7.429, 2.056, 19.494], [5.574, -0.13, 17.866], [5.552, 3.798, 22.018], [5.645, 3.596, 19.891], [3.889, 2.276, 19.269], [3.794, 4.036, 18.047], [5.695, 4.85, 18.29], [5.544, -0.011, 23.533], [1.632, 3.628, 13.945], [3.887, 9.242, 17.805], [7.297, 1.135, 23.118], [2.015, 3.526, 19.898], [9.049, 9.048, 22.008], [0.244, 8.543, 17.689], [9.056, 5.242, 23.539], [3.807, 2.385, 21.529], [9.085, 0.875, 19.709], [3.805, 4.911, 21.726], [0.388, 1.904, 19.359], [7.318, 7.991, 12.744], [7.091, 8.862, 17.862], [5.595, 1.04, 19.578], [9.04, 2.432, 23.493], [7.295, 2.382, 21.532], [2.051, 9.053, 22.002], [9.038, 8.529, 19.701], [0.299, 4.91, 21.725], [3.755, 8.003, 19.371], [0.232, 3.337, 17.93], [9.053, 9.937, 17.898], [7.232, 3.385, 17.746], [-0.046, 7.746, 13.81], [5.218, 6.596, 19.071], [1.807, 4.793, 18.269], [5.541, 8.935, 19.924], [0.297, 7.634, 21.525], [7.305, 6.389, 23.117], [9.024, 4.582, 18.056], [7.307, 7.633, 21.527], [9.988, 7.288, 15.905], [4.566, 1.625, 17.391], [5.727, 5.258, 16.338], [2.54, 7.169, 13.244], [0.058, 0.713, 17.679], [8.955, 3.497, 19.866], [1.77, 9.057, 15.081], [2.006, -0.095, 16.889], [9.245, 7.949, 11.936], [9.509, 5.02, 16.221], [2.953, 10.156, 10.535], [4.91, 7.122, 12.755], [3.327, 3.409, 15.509], [2.121, 5.092, 12.47], [1.952, 1.831, 15.946], [7.76, 10.198, 9.193], [7.126, 9.034, 14.766], [8.95, 9.355, 15.986], [0.147, 3.121, 15.483], [2.342, 6.627, 18.901]]}, "run_times": ["melt and quench of 2 cells with the learned potential PET-MAD, 64 runs (164 atoms): 2,354 to 4,982 s each on 4 vCPUs (AMD EPYC, Intel Xeon).", "r²SCAN relaxation in VASP, 128 runs (164 atoms): 1,077 to 14,718 s each on 16 vCPUs (AMD EPYC, Intel Xeon).", "HSE06 single point in VASP, 4 runs (164 atoms): 1,086 to 1,858 s each on 16 vCPUs (AMD EPYC)."]}